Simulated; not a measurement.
{"formula": "CdZn4O5", "space_group": "I-4m2", "property": "point defect", "of": {"defect": "Zn on Cd's site"}, "method": {"name": "r²SCAN supercell at one k-point, searched from several starting structures in PBEsol, corrected for its size, and set against HSE06's band edges", "program": "VASP 6.6.1, with our DFT code for the band edges and the permittivity, and pydefect 0.10.1 for the correction"}, "notes": ["Charges from +2 to −2 were calculated, in a supercell of 90 atoms whose images lie 9.8 Å apart. There, at one mean-value k-point, away from Γ, VASP relaxed 15 defect structures with PBEsol, and then, with r²SCAN, the best at each charge that the defect held. A relaxation stops, often at its first step in the second functional, once it is predicted to gain under 4 meV more in the first or 8 meV in the second, and that gain is counted. One that runs out of steps may have up to 50 meV left. The size correction (after Kumagai and Oba) uses a static permittivity of 10.1 to 10.4 by axis.", "O₂ is taken as no richer than at 1000 K and 1 bar, and all else is at 0 K.", "An electron that might trap itself beside it wasn't sought. Only the nearest neighbours are listed, so longer bonds may be left out.", "The remaining notes are on the crystal's structure and ground state.", "The gap of an oxide of Zn, Cd, In or tetravalent Sn in r²SCAN is often half the real one."], "caution": "Some of these results are doubtful; see the notes after them.", "values": {"host_band_gap_eV": 1.89, "stable_charges": [0], "transition_levels": [], "formation_energy_with_fermi_level_at_valence_band_top_eV": {"0": -0.23}, "formation_energy_with_fermi_level_in_mid_gap_eV": -0.23, "growth_for_these_energies": {"favours_the_defect": "most", "chemical_potentials_from_elements_at_0_K_eV": {"Zn": -0.76, "Cd": 0.0}, "in_equilibrium_with": ["the phases into which the crystal would decompose, in its place", "solid CdO from the Materials Project", "solid ZnO from the Materials Project"]}}, "structure": {"cell": {"a": 3.276, "c": 23.46}, "sites": [["Cd", "2a", 0, 0, 0], ["Zn", "4e", 0, 0, 0.2028], ["Zn", "4e", 0, 0, 0.3914], ["O", "2c", 0, 0.5, 0.25], ["O", "4f", 0, 0.5, 0.0615], ["O", "4f", 0, 0.5, 0.6557]], "relaxed_in": "r²SCAN", "starting_structure": "a calculated one, made by putting other elements into a structure from the Materials Project or the Crystallography Open Database and relaxing it with the learned potential PET-OMat"}, "ground_state": {"method": "r²SCAN", "program": "our DFT code", "energy_above_hull_meV_per_atom": 38, "magnetic_order": "none"}, "notes_on_the_results": {"notes": ["Its formation energy is below zero at every Fermi level, so either the crystal takes up this defect in bulk, or a competing phase that would limit it isn't listed.", "Aligned by the mean electrostatic potential, HSE06's valence-band top lies 0.86 eV below r²SCAN's, and its conduction-band bottom 0.31 eV above r²SCAN's, whose gap is 0.72 eV with the supercell's settings. Unless it is said below, a deep level stays put while those edges move, so its depth changes by that edge's shift.", "The defect is neutral at every Fermi level, with no level in the gap.", "At a charge of 0, it has 4 O at 2.00 Å, where Cd had 4 O at 2.18 Å.", "These energies put the crystal 38 meV per atom above its competing phases of other formulas, so it is taken as level with them, which narrows the chemical potentials' range or fixes them.", "With the Fermi level at the valence-band top, the formation energy is 1.22 eV at a charge of +2. By these runs that charge is never stable, and in a larger cell the defect may not keep it."], "on_the_method": {"known_error": "This sort of defect wasn't checked systematically, but donors' levels deeper than 0.1 eV were 0.4 eV from measured ones on average, and anion vacancies' 0.6 eV; formation energies were 0.5 eV off for Schottky and Frenkel pairs, nearly all in halides, and a like calculation of neutral oxygen vacancies was 0.8 eV off."}}, "run_times": {"this_property": ["Our DFT code, r²SCAN single point (10 atoms, 81 k-points): 4 s on 4 vCPUs (Intel Xeon 6975P-C).", "Our DFT code, HSE06 single point (10 atoms, 144 k-points): 15 min on 16 vCPUs (AMD EPYC).", "Our DFT code, r²SCAN single point with band energies (10 atoms, 243 k-points, bands at 4 k-points): 8 s on 4 vCPUs (AMD EPYC 9R45).", "Our DFT code, r²SCAN DFPT Γ-point phonons, permittivity and Born charges with their ground state (10 atoms, 288 k-points, 1,944-point k-mesh for the density and further k-points of its own for the field's response): 9.3 min on 4 vCPUs (Intel Xeon 6975P-C).", "pydefect, finite-size charge corrections, 14 runs: 2 to 4 s each on 4 vCPUs (AMD EPYC), summing to 34 s.", "Its runs, timed or not, include those on the perfect crystal, and any on an element, but not those behind its hull of competing phases."]}}